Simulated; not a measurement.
{"formula": "Ni3P", "space_group": "I-4", "property": "the thermal expansion, the Grüneisen parameter, and the volume and bulk modulus when warm", "method": {"name": "quasi-harmonic phonons, starting from the crystal as relaxed in r²SCAN", "program": "The DFT code; the learned potential PET-OMAD; the learned potential PET-MAD; the learned potential PET-OMat", "settings": {"functional": "PBEsol", "axes": false}, "run_in": "PBEsol", "by_quantity": ["bulk modulus: PBEsol, Reuss's bound at 300 K, on the crystal relaxed again in that", "Grüneisen parameter: PBEsol, quasi-harmonic to first order, at 300 K, on the crystal relaxed again in that", "heat capacity: PBEsol, quasi-harmonic to first order, at constant pressure, with the electrons' part, if any, at 300 K, on the crystal relaxed again in that", "linear thermal expansion: PBEsol, quasi-harmonic to first order, at 300 K, on the crystal relaxed again in that; a mean over directions", "mean linear thermal expansion: PBEsol, quasi-harmonic to first order, on the crystal relaxed again in that; a mean over directions"], "in_general": "Phonons at a few wavevectors are calculated with the crystal pulled and pushed, after relaxing it in the chosen functional. Grüneisen's relation gives the expansion, at the volume of 0 K. Further anharmonicity and magnetic disorder are left out. For 50 simple crystals at 300 K, PBEsol and r²SCAN were typically 5–10% off measurement, and one time in ten a quarter off (Adachi, 2009; Corruccini and Gniewek, 1961; others). The DFT code gives the forces and stresses. Our own scripts take the compliance and the phonons by finite differences, and sum over the modes. Learned potentials, on structures that they relaxed, usually guide the choice of wavevectors and swelling.", "caveats": ["Learned potentials only chose its wavevectors and screened its stability.", "Here the full approximation takes each frequency as a straight line in the strain. In our test on seven cubic crystals, a fifth to a third of its rise over the first-order value came from that simplification.", "This first-order formula was chosen here over the full quasi-harmonic one because it matched measured expansions better, and this crystal may have been among those compared."]}, "caution": "Some of these results are doubtful; see the notes after them.", "structure": {"cell": {"a": 8.867, "c": 4.328}, "sites": [["Ni", "8g", 0.0328, 0.1344, 0.2264], ["Ni", "8g", 0.0767, 0.6118, 0.0083], ["Ni", "8g", 0.1674, 0.7204, 0.495], ["P", "8g", 0.0488, 0.215, 0.7308]], "relaxed_in": "r²SCAN", "starting_structure": "a measured one from the Crystallography Open Database"}, "values": {"mean_linear_thermal_expansion_at_300_K_by_PBEsol_in_10⁻⁶/K": 10.7, "mean_linear_thermal_expansion_from_300_to_1000_K_by_PBEsol_in_10⁻⁶/K": 11.7, "mean_Grüneisen_parameter_at_300_K_by_PBEsol": 2.02, "thermal_pressure_coefficient_at_300_K_by_PBEsol_in_MPa/K": 7.19, "Reuss_bulk_modulus_at_300_K_by_PBEsol_in_GPa": "217.3 (and 228.5 at 0 K without vibrations)", "heat_capacity_at_constant_pressure_at_300_K_by_PBEsol_in_J/(K·mol_of_atoms)": 23.1, "volume_at_300_K_with_vibrations_by_PBEsol_in_Å³_per_atom": "10.67 (and 10.54 without them)", "mean_linear_thermal_expansion_at_300_K_in_the_full_quasi-harmonic_approximation_by_PBEsol_in_10⁻⁶/K": 11.4, "share_of_the_positive_part_of_the_expansion_at_300_K_that_modes_with_a_negative_Grüneisen_parameter_cancel_by_PBEsol_in_%": 0}, "notes_on_the_results": {"notes": ["Thermal expansion, quasi-harmonic to first order, in the DFT code with PBEsol, after relaxing the crystal again in that method, to 10.54 Å³ per atom. The calculation is without spin, as the crystal had no moments in r²SCAN. The phonons are frozen waves at one special wavevector, in a supercell of 32 atoms, with the crystal pulled and pushed by up to 0.8%. The wavevectors were chosen by the learned potentials PET-OMAD and PET-MAD, which give 11.2 and 13.2 × 10⁻⁶/K for the mean coefficient, on structures that the potentials relaxed and DFT didn't. In our tests such a set typically missed a denser one's mean coefficient by 1%, and one time in ten by 4%.", "At 300 K the mean linear coefficient is 10.7 × 10⁻⁶/K. The mean coefficient is 5.8 at 100 K, 9.5 at 200 K, 11.3 at 400 K, 11.6 at 500 K, 11.9 at 700 K, 12.2 at 1000 K and 12.4 at 1300 K, and averages 11.7 from 300 to 1000 K. The modes and the stiffness are kept as at 0 K, so a real crystal's coefficient usually rises further when hot.", "At 300 K the coefficient is the mean Grüneisen parameter, 2.02, times the heat capacity, 3.55 J/(K cm³), over three times the bulk modulus, 223.1 GPa by Reuss's bound, all at the volume that zero-point motion gives at 0 K. The first two multiply to the thermal pressure coefficient, by which the pressure rises at fixed volume: 7.19 MPa/K. The full quasi-harmonic approximation, which lets the crystal soften as it swells, gives 11.4 × 10⁻⁶/K, which is no surer. Here the full approximation takes each frequency as a straight line in the strain. In our test on seven cubic crystals, a fifth to a third of its rise over the first-order value came from that simplification.", "The lowest third of the modes, at 130 cm⁻¹ on average and with 93% of their kinetic energy on Ni, have a Grüneisen parameter of 2.10, and add 3.9 × 10⁻⁶/K to the mean coefficient. For the middle third (208 cm⁻¹, 92% on Ni) those are 1.98 and 3.5, and for the highest (349 cm⁻¹, 60% on P) 2.02 and 3.1. In our test, a finer set of wavevectors typically moved such a parameter by under 0.1, but by up to 0.4, and a frequency by up to 6%. The electrons add 0.1 × 10⁻⁶/K to the mean coefficient. No mode at these wavevectors has a negative Grüneisen parameter.", "Zero-point motion changes the static crystal's volume by +0.58%, and warming to 300 K by a further +0.61%, which makes 10.67 Å³ per atom. That takes the bulk modulus from the static crystal's 228.5 GPa to 217.3. The heat capacity at 300 K is 22.7 J/(K·mol of atoms) at constant volume, and 23.1 at constant pressure. Of each, 0.4 is the electrons'.", "The calculated modes' frequencies follow, in cm⁻¹ at the volume of 0 K, with each one's Grüneisen parameter under an even pressure in brackets. At the zone-boundary point q = (0, 0, 1) ≡ (1, 0, 0): 2 × 88 (1.56), 93 (1.62), 108 (2.12), 2 × 114 (2.02), 116 (2.98), 117 (2.03), 2 × 142 (2.04), 2 × 148 (2.30), 155 (1.97), 167 (2.14), 169 (2.42), 2 × 169 (2.50), 178 (2.22), 183 (2.50), 2 × 183 (2.13), 187 (2.05), 208 (1.54), 2 × 211 (1.87), 225 (1.67), 2 × 228 (1.72), 231 (1.84), 232 (2.26), 2 × 235 (1.81), 241 (2.47), 257 (2.02), 264 (1.92), 281 (1.83), 342 (2.11), 2 × 345 (2.02), 347 (2.18), 375 (2.06), 2 × 375 (2.05), 389 (2.00), 404 (1.95), 2 × 409 (1.88), 430 (1.78). Here q is in the reciprocal axes of the conventional cell. After ≡ comes the shortest equivalent wavevector.", "In DFT the crystal is stable at the wavevectors that were calculated, near the volume that zero-point motion gives it, and hasn't been tested elsewhere. The electrons are smeared by 0.25 eV, which can hide an instability that comes from states near the Fermi level. The crystal is stable throughout the zone in the learned potentials PET-OMAD, PET-MAD and PET-OMat, on structures that the potentials relaxed and DFT didn't. Left out are defects, melting and other changes of phase, and any anharmonicity beyond the modes' shift with strain. In our test the first-order coefficient in plain PBEsol was 12% too low for Ti, and 14% for Cu."], "on_the_method": {"caveats": ["The crystal is stable throughout the zone in the learned potentials PET-OMAD, PET-MAD and PET-OMat, on structures that the potentials relaxed and DFT didn't. Left out are defects, melting and other changes of phase, and any anharmonicity beyond the modes' shift with strain. In our test the first-order coefficient in plain PBEsol was 12% too low for Ti, and 14% for Cu.", "The wavevectors were chosen by the learned potentials PET-OMAD and PET-MAD, which give 11.2 and 13.2 × 10⁻⁶/K for the mean coefficient, on structures that the potentials relaxed and DFT didn't. In our tests such a set typically missed a denser one's mean coefficient by 1%, and one time in ten by 4%.", "For the middle third (208 cm⁻¹, 92% on Ni) those are 1.98 and 3.5, and for the highest (349 cm⁻¹, 60% on P) 2.02 and 3.1. In our test, a finer set of wavevectors typically moved such a parameter by under 0.1, but by up to 0.4, and a frequency by up to 6%."]}}, "run_times": {"this_calculation": ["PBEsol single point, 34 runs (16 atoms): from 17 s (81 k-points) to 97 s (648 k-points) on 4 vCPUs (Intel Xeon), summing to 40 min.", "PBEsol single point, 26 runs (32 atoms, 80 k-points): 21 to 61 s each on 16 vCPUs, summing to 14 min.", "PBEsol relaxation (16 atoms, 320 k-points, 5 steps): 30 s on 16 vCPUs (AMD EPYC).", "The learned potential PET-OMAD, relaxation, and quasi-harmonic phonons in supercells (16-atom unit cell): 58 s on 4 vCPUs (Intel Xeon).", "The learned potential PET-MAD, relaxation, and quasi-harmonic phonons in supercells (16-atom unit cell): 90 s on 4 vCPUs (Intel Xeon).", "The learned potential PET-OMat, relaxation, and quasi-harmonic phonons in supercells (16-atom unit cell): 56 s on 4 vCPUs (Intel Xeon).", "Together these used 6.6 vCPU-hours."]}}